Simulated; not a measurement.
{"formula": "MoRu3", "space_group": "Imm2", "property": "plasma frequency and Fermi velocity", "method": {"name": "r²SCAN", "program": "The DFT code and BoltzTraP2 26.3.1", "known_error": "In our tests on 28 metals, its plasma frequencies missed the measured ones by 13% in the median and were mostly too high, most of all in the magnets Fe and FeSn, at 1.7 and 2.6 times the measured."}, "notes": ["BoltzTraP2 interpolated the bands from 1513 irreducible k-points. The sums over the Fermi surface are at 300 K, without spin–orbit coupling. The plasma frequency is Drude's, unscreened. All electrons are taken to have one mean free path λ, which isn't calculated. Correlations that make electrons heavier are left out."], "caution": "The crystal's structure or ground state is in some doubt; see the notes after the results.", "values": {"plasma_frequency_eV": 6.79, "rms_fermi_velocity_1e5_m_per_s": 5.48, "resistivity_times_mean_free_path_1e-16_ohm_m2": 6.19, "lowest_plasma_frequency_eV": 6.33, "highest_plasma_frequency_eV": 7.02, "resistivity_times_mean_free_path_along_best_axis_1e-16_ohm_m2": 5.58, "resistivity_times_mean_free_path_along_worst_axis_1e-16_ohm_m2": 7.45}, "structure": {"cell": {"a": 2.733, "b": 8.647, "c": 4.731}, "sites": [["Mo", "2a", 0, 0, 0], ["Ru", "2b", 0, 0.5, 0.0032], ["Ru", "4d", 0, 0.2483, 0.6708]], "relaxed_in": "r²SCAN", "starting_structure": "a calculated one from the Alexandria database"}, "ground_state": {"method": "r²SCAN", "program": "dft", "energy_above_hull_meV_per_atom": 32, "magnetic_order": "none"}, "notes_on_the_results": {"notes": ["The plasma frequency is 7.02 eV along a, 6.99 along b and 6.33 along c, with a root mean square of 6.79.", "The resistivity times λ is 5.58 × 10⁻¹⁶ Ω m² along b, 5.83 along a and 7.45 along c, with a harmonic mean of 6.19.", "The remaining notes are on the crystal's structure and ground state.", "The crystal lies 32 meV per atom above another structure of this formula, one from the Materials Project in space group P6_3/mmc."]}, "run_times": {"this_property": ["r²SCAN single point with band energies, 4 runs (4 atoms, 784 k-points): from 15 s (bands at 221 k-points) to 19 s (bands at 560 k-points) on 4 vCPUs, summing to 66 s.", "r²SCAN single point with band energies (4 atoms, 784 k-points, bands at 1,513 k-points): 14 s on 16 vCPUs (AMD EPYC).", "BoltzTraP2, band interpolation and Boltzmann transport, 3 runs (4 atoms, 7 bands): from 9 s (221 irreducible k-points) to 16 s (1,513 irreducible k-points) on 4 vCPUs (AMD EPYC), summing to 35 s.", "Together these used 10 vCPU-minutes."]}}